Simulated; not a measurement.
{"material": "amorphous As₂₇Ge₂₅Te₄₈", "family": "selector and phase-change alloys", "design": {"base": "Te", "second": "Ge", "second_percent": 25, "third": "As", "third_percent": 27, "fourth": null, "fourth_percent": 0}, "nominal_atomic_percent": {"As": 27.0, "Ge": 25.0, "Te": 48.0}, "method": "One cell of this glass, which learned potentials quenched from the melt and DFT then relaxed. One cell's values scatter about the glass's. The melts were cooled under a load, which was chosen to bring six trial glasses near their measured densities. So fast a quench leaves more disorder than a real glass has, and the composition may really crystallise or unmix. VASP then calculated the cells in r²SCAN+rVV10 at one k-point, without spin. A cell counts as relaxed if no force is over 0.15 eV/Å. A learned potential proposes how the ions follow a strain or a field, and directions in which it slides are pinned. That can leave one cell's modulus a fifth too high. The moduli are Voigt's averages, an upper bound. Neighbours are counted within 0.4 Å of the sum of their covalent radii but not across four-membered rings, and their means are over the atoms. The mean bond length averages each kind of bond's median. The formation energy is from the elements' crystals and molecules, whose runs had their own cutoff and k-meshes, with no correction. The electrons' responses are plain r²SCAN's. The spectrum is of independent electrons on a finer mesh, with the empty bands raised by HSE06's shift. Tauc's line is fitted where α is 100,000 to 400,000 per cm. The index is at 1550 nm, from that spectrum alone. The index leaves out the defects' absorption, below the Tauc gap or under 0.25 eV in r²SCAN. A nearly gapless cell's index can be a fifth from the others'.", "check_against_measurements": {"summary": "Against measurements on chalcogenide films and glasses, this method's mean error, and its root-mean-square error in a change, were: density 3% low and 4% (32 cases, and 1 with no value); Young's modulus 14% low and 20% (32 cases); index 7% high and 11% (18 cases); dielectric constant κ 4% high and 24% (8 cases, and 2 with no value); Tauc gap 22% low and 29% (27 cases). Over amorphous materials of all sorts, they were 1% high and 2% for 50 bond lengths, and 1% high and 13% for 53 coordination numbers. Between like materials the Tauc gap did no better than predicting no change. There were too few cases to judge dielectric constant κ. No formation energy or thermal conductivity was compared.", "properties": {"density": {"bar": "met", "least_change_taken_as_resolved": "10%"}, "Young's modulus": {"bar": "missed, with an error in a change of 20%, against a bar of 13% and 44% for predicting no change", "least_change_taken_as_resolved": "22%"}, "refractive index": {"bar": "missed, with an error in a change of 11%, against a bar of 3.5% and 22% for predicting no change", "least_change_taken_as_resolved": "13%"}, "mean bond length": {"bar": "missed, with an error in a change of 2.7% among films, against a bar of 2% and 22% for predicting no change", "least_change_taken_as_resolved": "4%"}, "mean coordination number": {"bar": "missed, with an error in a change of 13% (15% among films), against a bar of 10% and 69% for predicting no change", "least_change_taken_as_resolved": "17%"}}, "failed": {"Tauc gap, between like materials": "an error in a change of 29%, against a bar of 9% and 24% for predicting no change"}}, "atoms_in_the_cell": {"As": 28, "Ge": 26, "Te": 50}, "density_g_per_cm3": 5.226, "youngs_modulus_gpa": 23.518, "mean_coordination": 2.788, "mean_bond_length_angstrom": 2.616, "formation_energy_ev_per_atom": 0.066, "static_dielectric_constant": 19.024, "refractive_index": 3.914, "tauc_gap_ev": 0.766, "bulk_modulus_gpa": 17.082, "shear_modulus_gpa": 9.255, "electronic_dielectric_constant": 13.09, "hse06_gap_between_levels_at_gamma_ev": 1.053, "failures": [], "structure_from_the_learned_potential": {"cubic_cell_side_angstrom": 14.819, "positions_angstrom": {"As": [[8.227, 12.471, 2.38], [0.948, 6.379, 4.214], [10.554, 0.22, 2.992], [2.533, 3.702, 8.516], [2.866, 5.846, 5.758], [5.392, 7.686, 12.593], [4.839, 2.594, 2.794], [8.727, 10.932, 4.279], [3.444, 14.591, 8.84], [11.282, 0.422, 7.37], [12.948, 2.059, 6.551], [9.194, 11.652, 0.285], [12.779, 0.982, 0.083], [4.219, 1.21, 10.732], [11.19, 2.783, 9.885], [9.333, 1.259, 14.384], [3.044, 9.724, 3.124], [2.708, 3.222, 10.954], [0.986, 10.342, 4.31], [4.85, 5.89, 4.254], [11.772, 11.629, 12.322], [6.179, 3.962, 13.356], [6.158, 7.978, 4.679], [6.944, 7.161, 6.854], [0.47, 8.317, 5.677], [9.105, 2.189, 3.457], [11.443, 4.815, 11.273], [2.671, 8.092, 6.817]], "Ge": [[10.09, 13.447, 11.89], [14.538, 10.249, 2.185], [4.072, 13.924, 1.254], [8.6, 13.723, 13.862], [12.953, 3.442, 14.549], [10.337, 4.148, 2.568], [2.177, 7.536, 2.434], [1.727, 1.364, 8.203], [2.98, 10.422, 9.714], [12.898, 7.263, 3.136], [10.594, 10.59, 10.442], [4.816, 11.52, 12.912], [13.445, 2.703, 8.862], [11.139, 10.475, 4.289], [14.147, 10.633, 9.735], [9.71, 7.263, 9.333], [8.271, 5.359, 5.777], [1.096, 10.796, 13.415], [10.167, 4.259, 7.137], [12.087, 10.262, 2.076], [1.218, 1.515, 1.808], [10.829, 14.058, 5.286], [8.948, 8.417, 2.577], [3.436, 0.096, 5.153], [4.131, 9.221, 5.235], [4.97, 4.29, 11.151]], "Te": [[7.608, 2.027, 1.309], [12.064, 9.965, 8.359], [12.233, 6.505, 9.351], [5.333, 6.694, 10.124], [6.078, 13.844, 13.093], [2.48, 7.973, 10.644], [0.278, 0.577, 6.142], [0.404, 0.742, 14.064], [7.517, 6.272, 13.416], [13.602, 12.85, 10.937], [12.531, 4.703, 3.802], [8.562, 12.971, 5.928], [3.659, 5.747, 1.201], [0.27, 12.486, 0.92], [6.052, 2.64, 9.456], [3.426, 9.992, 14.488], [4.648, 11.602, 6.106], [3.588, 1.817, 0.536], [5.368, 10.654, 8.692], [11.572, 0.913, 11.782], [11.638, 12.469, 0.828], [8.706, 8.987, 7.589], [8.904, 12.486, 9.791], [6.493, 9.94, 11.681], [2.651, 12.319, 11.553], [9.062, 1.786, 6.982], [1.173, 11.138, 7.991], [0.021, 4.41, 1.294], [8.503, 4.988, 9.194], [10.594, 4.539, 0.005], [5.528, 0.053, 3.424], [13.06, 1.046, 2.721], [5.968, 11.215, 2.024], [6.825, 8.755, 0.865], [13.838, 4.258, 12.243], [11.201, 8.067, 0.965], [9.657, 8.443, 11.639], [11.353, 8.061, 5.178], [0.122, 1.046, 10.17], [7.978, 2.285, 12.276], [14.744, 8.834, 11.558], [12.757, 12.3, 5.167], [0.155, 4.847, 8.47], [5.272, 0.299, 7.085], [8.309, 5.804, 3.041], [1.891, 13.591, 2.937], [6.008, 3.98, 5.721], [0.427, 8.3, 0.609], [1.785, 5.213, 14.02], [2.723, 2.615, 4.362]]}}, "structure_relaxed_by_dft": {"cubic_cell_side_angstrom": 14.879, "positions_angstrom": {"As": [[8.164, 12.483, 2.329], [0.971, 6.303, 4.384], [10.438, 0.229, 2.839], [2.658, 3.664, 8.59], [2.939, 5.773, 5.848], [5.411, 7.643, 12.693], [4.785, 2.613, 2.641], [8.726, 10.973, 4.266], [3.513, 14.57, 8.912], [11.422, 0.439, 7.21], [13.159, 2.073, 6.481], [9.197, 11.729, 0.214], [12.758, 1.02, 14.837], [4.386, 1.234, 10.713], [11.289, 2.741, 9.758], [9.304, 1.348, 14.427], [3.054, 9.688, 3.273], [2.786, 3.203, 11.024], [1.011, 10.288, 4.459], [4.908, 5.922, 4.299], [11.75, 11.722, 12.352], [6.24, 3.964, 13.325], [6.199, 7.996, 4.743], [6.987, 7.14, 6.917], [0.492, 8.262, 5.836], [9.066, 2.241, 3.471], [11.458, 4.768, 11.199], [2.697, 7.986, 6.98]], "Ge": [[10.044, 13.535, 11.954], [14.633, 10.259, 2.308], [3.854, 13.916, 1.346], [8.542, 13.854, 13.934], [13.016, 3.492, 14.518], [10.444, 4.138, 2.6], [2.21, 7.462, 2.619], [1.812, 1.324, 8.281], [3.006, 10.472, 9.862], [13.016, 7.328, 3.199], [10.596, 10.667, 10.456], [4.739, 11.498, 13.35], [13.602, 2.702, 8.839], [11.139, 10.474, 4.25], [14.188, 10.761, 9.806], [9.754, 7.32, 9.361], [8.429, 5.476, 5.735], [0.908, 11.194, 13.401], [10.304, 4.365, 7.165], [12.163, 10.268, 2.049], [1.113, 1.566, 1.796], [10.871, 14.136, 5.126], [9.12, 8.427, 2.567], [3.482, 0.232, 5.117], [4.132, 9.156, 5.392], [5.06, 4.288, 11.09]], "Te": [[7.607, 2.373, 1.23], [12.129, 9.998, 8.422], [12.298, 6.542, 9.392], [5.304, 6.775, 10.203], [6.032, 13.864, 13.206], [2.378, 8.06, 10.797], [0.386, 0.492, 6.229], [0.361, 0.621, 14.159], [7.613, 6.243, 13.362], [13.512, 13.007, 10.927], [12.671, 4.723, 3.78], [8.622, 13.048, 5.873], [3.739, 5.688, 1.34], [0.262, 12.558, 1.108], [5.968, 2.714, 9.185], [2.95, 9.924, 14.632], [4.631, 11.552, 6.254], [3.443, 1.769, 0.474], [5.396, 10.66, 8.803], [11.52, 0.971, 11.767], [11.653, 12.516, 0.835], [8.699, 9.023, 7.616], [8.812, 12.519, 9.912], [6.387, 9.987, 11.911], [2.725, 12.405, 11.688], [9.261, 1.889, 6.814], [1.215, 11.173, 8.086], [0.118, 4.358, 1.19], [8.589, 5.006, 9.261], [10.641, 4.542, 0.003], [5.543, 0.115, 3.327], [12.894, 1.115, 2.603], [6.002, 11.088, 1.906], [7.027, 8.655, 0.813], [13.874, 4.403, 12.24], [11.344, 8.01, 0.954], [9.687, 8.524, 11.663], [11.37, 8.06, 5.194], [0.166, 1.072, 10.24], [8.148, 2.419, 12.291], [14.773, 9.032, 11.715], [12.745, 12.333, 5.119], [0.257, 4.845, 8.529], [5.313, 0.177, 7.098], [8.416, 5.841, 2.997], [1.836, 13.649, 3.186], [6.194, 4.03, 5.63], [0.526, 8.256, 0.723], [1.966, 5.32, 14.083], [2.758, 2.714, 4.301]]}}, "run_times": ["melt and quench on a learned NEP in LAMMPS, and an anneal on PET-MAD-S 1.6, 6 runs (96 to 104 atoms): 912 to 1,822 s each on 4 vCPUs (AMD EPYC).", "r²SCAN+rVV10 relaxation in VASP, 6 runs (96 to 104 atoms): 456 to 2,059 s each on 16 vCPUs (AMD EPYC, Intel Xeon).", "r²SCAN response to a field in VASP, 4 runs (96 to 104 atoms): 2,459 to 7,139 s each on 16 vCPUs (AMD EPYC).", "r²SCAN+rVV10 force constants in VASP, 3 runs (96 to 104 atoms): 534 to 995 s each on 16 vCPUs (AMD EPYC).", "r²SCAN+rVV10 elastic constants in VASP, 6 runs (96 to 104 atoms): 917 to 1,441 s each on 16 vCPUs (AMD EPYC, Intel Xeon).", "HSE06 levels in VASP, 4 runs (96 to 104 atoms): 227 to 378 s each on 16 vCPUs (AMD EPYC).", "r²SCAN optical spectrum in VASP, 4 runs (96 to 104 atoms): 601 to 860 s each on 16 vCPUs (AMD EPYC, Intel Xeon)."]}